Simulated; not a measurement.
{"formula": "La4Ti3O12", "space_group": "R-3", "property": "infrared spectrum", "method": {"name": "r²SCAN, from the harmonic vibrations at Γ and the Born charges", "program": "dft", "known_error": "In our tests of r²SCAN on 200 measured infrared and Raman lines of 41 crystals, half of the frequencies were within 1.6% and nine in ten within 7%, soft ones worst, but no intensity was compared with a measurement."}, "notes": ["By symmetry, the optical modes are 9Ag + 9Eg, seen in Raman spectra alone; and 9Au + 9Eu, seen in infrared spectra alone.", "The lines are at their harmonic, transverse frequencies. Stability away from Γ wasn't calculated. Only some are described one by one, mostly the strongest. Intensities are areas, averaged over directions and for a mole of the formula as it's written. A relative one has the largest as 100, and is null where symmetry forbids the line. Brackets give the direction of the field that is absorbed. Only the main shares of the kinetic energy are given. A line with no motion named may still stretch bonds.", "The remaining notes are on the crystal's structure and ground state.", "In a wide-gap oxide of Ti, V, Nb, Ta, Mo or W, the gap in r²SCAN is typically 0 to 15% below the measured edge of absorption, by our tests."], "caution": "Some of these results are doubtful; see the notes after them.", "structure": {"cell": {"a": 5.562, "c": 26.213}, "sites": [["La", "6c", 0, 0, 0.134], ["La", "6c", 0, 0, 0.2877], ["Ti", "3a", 0, 0, 0], ["Ti", "6c", 0, 0, 0.4245], ["O", "18f", -0.0011, 0.4408, 0.2921], ["O", "18f", 0.0056, 0.5697, 0.8778]], "relaxed_in": "r²SCAN", "starting_structure": "a measured one from the Crystallography Open Database"}, "values": {"infrared_active_lines": 18, "strongest_line_cm-1": 252, "its_intensity_km_per_mol": 4792, "total_intensity_km_per_mol": 27993, "highest_polar_longitudinal_frequency_cm-1": 743, "lines": [{"frequency_cm-1": 86, "symmetry": "Eg", "relative_intensity": null, "raman_active": true, "kinetic_energy": "O 55%, La 38%"}, {"frequency_cm-1": 145, "symmetry": "Eu (⊥ c)", "relative_intensity": 78, "raman_active": false, "kinetic_energy": "O 52%, La 47%"}, {"frequency_cm-1": 204, "symmetry": "Eu (⊥ c)", "relative_intensity": 82, "raman_active": false, "kinetic_energy": "O 66%, La 23%"}, {"frequency_cm-1": 252, "symmetry": "Eu (⊥ c)", "relative_intensity": 100, "raman_active": false, "kinetic_energy": "Ti 53%, O 39%", "motion": "stretches Ti–O"}, {"frequency_cm-1": 298, "symmetry": "Au (∥ c)", "relative_intensity": 51, "raman_active": false, "kinetic_energy": "O 54%, Ti 43%"}, {"frequency_cm-1": 307, "symmetry": "Eu (⊥ c)", "relative_intensity": 46, "raman_active": false, "kinetic_energy": "O 82%, Ti 17%"}, {"frequency_cm-1": 519, "symmetry": "Au (∥ c)", "relative_intensity": 37, "raman_active": false, "kinetic_energy": "O 92%", "motion": "stretches Ti–O"}, {"frequency_cm-1": 526, "symmetry": "Eu (⊥ c)", "relative_intensity": 51, "raman_active": false, "kinetic_energy": "O 96%", "motion": "stretches Ti–O"}, {"frequency_cm-1": 549, "symmetry": "Eu (⊥ c)", "relative_intensity": 40, "raman_active": false, "kinetic_energy": "O 74%, Ti 25%", "motion": "stretches Ti–O"}, {"frequency_cm-1": 756, "symmetry": "Ag", "relative_intensity": null, "raman_active": true, "kinetic_energy": "O 100%", "motion": "stretches Ti–O"}], "all_absorbing_lines_cm-1": [94, 108, 134, 145, 204, 252, 298, 307, 316, 332, 367, 378, 427, 445, 519, 526, 549, 741], "their_relative_intensities": [28, 36, 2, 78, 82, 100, 51, 46, 0, 18, 5, 6, 2, 1, 37, 51, 40, 0]}, "ground_state": {"method": "r²SCAN", "program": "dft", "energy_above_hull_meV_per_atom": 9, "magnetic_order": "none"}, "notes_on_the_results": {"notes": ["The second strongest line, at 204 cm⁻¹, is 82% as strong as the strongest, so a small error could make them change places.", "The Born charges, as means over directions and each element's atoms, are 4.43 for La, 5.65 for Ti and −2.89 for O."]}, "run_times": {"this_property": ["r²SCAN DFPT Γ-point phonons, permittivity and Born charges with their ground state (19 atoms, 49 k-points, 64-point k-mesh for the field's response in a reduced basis): 6.3 min on 16 vCPUs (AMD EPYC)."]}}